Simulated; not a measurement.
{"formula": "Na3Y(PO4)2", "space_group": "C2/m", "property": "band gap", "method": {"name": "HSE06, without phonons or spin–orbit coupling, but for the values that name the coupling", "program": "dft"}, "notes": ["Coordinates of k are in the reciprocal axes of the conventional cell."], "caution": "The crystal's structure or ground state is in some doubt; see the notes after the results.", "values": {"band_gap_eV": 6.7, "gap_type": "indirect, but nearly direct", "valence_top_at": "zone-boundary point k = (1, 0, 0)", "conduction_bottom_at": "Γ", "least_direct_gap_eV": 6.71, "least_direct_gap_at": "Γ", "band_gap_with_spin_orbit_eV": 6.7}, "structure": {"cell": {"a": 8.83, "b": 5.599, "c": 7.027, "beta": 90.32}, "sites": [["Na", "2a", 0, 0, 0], ["Na", "4i", 0.3153, 0, 0.2088], ["Y", "2c", 0, 0, 0.5], ["P", "4i", 0.3472, 0, 0.7267], ["O", "4i", 0.2536, 0, 0.5411], ["O", "4i", 0.2433, 0, 0.8973], ["O", "8j", 0.0476, 0.2759, 0.2699]], "relaxed_in": "r²SCAN", "starting_structure": "a calculated one, made by putting other elements into a structure from the Materials Project or the Crystallography Open Database and relaxing it with the learned potential PET-OMat"}, "ground_state": {"method": "r²SCAN", "program": "dft", "energy_above_hull_meV_per_atom": 11, "band_gap_eV": 5.61, "magnetic_order": "none"}, "notes_on_the_results": {"notes": ["Spin–orbit coupling doesn't change the gap in r²SCAN on this structure, and so is taken not to change HSE06's.", "The remaining notes are on the crystal's structure and ground state.", "The crystal lies 11 meV per atom above another structure of this formula, one built by analogy with a form of K₃HoP₂O₈, in space group P-1."], "on_the_method": {"known_error": "In our tests on 19 crystals other than halides to which it gave over 6 eV, HSE06 missed the measured gap, mostly an edge of absorption, by 0.65 eV on average, and was usually too narrow."}}, "run_times": {"this_property": ["HSE06 single point with band energies (14 atoms, 36 k-points, bands at 3 k-points): 8 s on 16 vCPUs (AMD EPYC).", "r²SCAN+SOC single point with band energies (14 atoms, 48 k-points, with a search for the band edges over many further k-points): 11 s on 16 vCPUs (Intel Xeon).", "Together these used 5.1 vCPU-minutes.", "Of these, the runs added for a study of the band edges with spin–orbit coupling (methods run: r²SCAN+SOC) used 2.9 vCPU-minutes.", "A calculation may also rest on runs that weren't added for it."]}}